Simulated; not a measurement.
{"material": "amorphous SiO₂/largely crystalline HfO₂ with an oxide layer of 50% B and 50% Sr", "family": "dipole layers between amorphous silica and largely crystalline hafnia", "design": {"dopant": "B", "codopant": "Sr", "share": 50}, "added_cations_1e14_per_cm2": {"B": 3.63, "Sr": 3.63}, "method": "Learned potentials made this structure. NEP89 quenched the two films, and PET-MAD relaxed them, and then, with every mass set to 25 u, melted the middle of the stack at 5000 K, held it at 3200 K for 4.5 ps, cooled it to 1400 K in 9 ps and then to 100 K, and relaxed it. r²SCAN at 500 eV (PAW, Γ point, dipole correction) then relaxed it for up to 12 steps, towards 0.12 eV/Å. Atoms tagged 0 stayed where the potentials put them, and those tagged 2 moved as one body. The undoped stacks' and crystalline oxides' values were calculated beforehand in the DFT code, with the same PAW files. A threshold shift is the vacuum step of a blank, which is the same stack with a layer of HfO₂, less this stack's.", "check_against_measurements": "This method missed its check: for six elements, differences between mean shifts were 0.32 V off, where 0.25 was allowed and predicting no change gives 0.44. That supports a large change's direction, and not its size. The other quantities are unchecked. No measured shift was compared for B. Measured with Sr alone, in other stacks: the most negative of five caps of unknown dose (Kirsch et al., Applied Physics Letters, 2008), whose shifts were 0.25 to 0.6 V in size (Sivasubramani et al., VLSI Symposium 2007).", "limits": "There is no silicon channel, gate metal or fixed charge, and the layer was put at the interface by hand. The potentials have no explicit long-range electrostatics. PET-MAD's energies favour large dipoles more than r²SCAN's do, so it probably exaggerates differences between layers. The slab's free faces can set its gap. The melt's height is fixed by an assumed volume for each oxide, which the added thickness mostly repeats.", "note": "This is one small glass. Its step scatters from glass to glass by 0.6 to 1.2 V, depending on the layer, so only the mean of many is a prediction. A state's shares are as the DFT code divides it among the atoms, and another division would give other shares.", "zero_of_the_shifts": "The blank only adds HfO₂ to HfO₂, which should shift nothing, yet its vacuum step lies 0.26 ± 0.05 V from that of the stack with no layer, for an unknown cause. So the zero of these shifts is unsure by about that much, and those from the blank were mostly more negative than the measured ones.", "threshold_shift_of_all_cells_V": {"mean": -0.779, "standard_error": 0.09, "cells": 127, "mean_from_the_stack_with_no_layer": -0.516}, "left_out_of_the_mean_because": "the gap was under 0.2 eV", "r2SCAN": {"vacuum_step_hafnia_less_silica_eV": 0.281, "slab_gap_eV": 0.009, "highest_filled_state_shares": {"Si": 0.02, "O": 0.94, "Hf": 0.02, "Sr": 0.0, "B": 0.01}, "lowest_empty_state_shares": {"Si": 0.64, "O": 0.36, "Hf": 0.0, "Sr": 0.0, "B": 0.0}, "threshold_shift_V": -2.683, "largest_force_left_eV_per_angstrom": 0.178, "dopants": {"B": {"effective_coordination_number": 2.96, "oxygen_bond_angstrom": 1.373, "share_of_its_oxygens_on_Si": 0.36, "share_of_its_oxygens_on_Hf": 0.55}, "Sr": {"effective_coordination_number": 5.66, "oxygen_bond_angstrom": 2.574, "share_of_its_oxygens_on_Si": 0.57, "share_of_its_oxygens_on_Hf": 0.52}}, "Si_O_Si_bridges": 42, "oxygens_on_one_Si": 11, "O_O_bonds": 0}, "structure_from_the_learned_potentials": {"cell_angstrom": [10.5, 10.5, 29.0], "elements": "Si O O O O O Si Si Si O O Si O O O O Si O Si O O Si Si O O O Si O O Si O O Si Si O Si O Si O O Si Si Si O O O O O Si O O O O O O O O O Si O O O Si O Si O Si O O O Si O Hf Hf Hf O O O O O O O O O O O O Hf Hf Hf O O Hf Hf Hf O Hf Hf O Hf Hf O O O O O Hf O O O Hf Hf O Hf O O O Hf O Hf O O O O O O O O Hf O O O O O O Hf Hf Hf O Hf O O O O Sr O O O B B O Sr O B O B O Sr O O O Sr", "tags": "111000101110100101011000000101000111100011001001010100101011011010010101222211222112211111121122212121211122111121112212211112222212212122211122111111111111111111", "positions_angstrom": [[9.646, 6.163, 11.042], [9.194, 5.215, 9.816], [4.045, 10.211, 9.805], [1.648, 9.165, 5.661], [3.771, 7.743, 5.283], [7.476, 1.032, 5.924], [2.152, 0.648, 14.6], [8.667, 5.42, 8.337], [6.696, 5.409, 11.65], [8.49, 1.281, 14.362], [6.437, 4.036, 10.744], [5.131, 8.196, 6.07], [0.922, 6.153, 14.061], [7.151, 5.95, 8.218], [3.136, 3.356, 7.227], [5.949, 6.7, 11.054], [9.757, 3.975, 6.315], [8.271, 5.916, 11.96], [4.71, 3.02, 7.199], [4.109, 2.83, 11.305], [2.549, 1.681, 13.294], [0.182, 9.459, 6.277], [2.316, 7.725, 5.98], [6.136, 0.165, 7.946], [9.752, 8.157, 5.94], [8.655, 4.036, 7.504], [6.038, 0.501, 6.387], [1.8, 9.215, 11.09], [9.465, 2.635, 5.51], [0.922, 4.807, 13.143], [4.958, 1.707, 6.261], [1.26, 6.576, 5.56], [10.224, 6.617, 6.125], [3.361, 9.015, 10.732], [2.433, 4.26, 12.806], [5.435, 2.774, 10.339], [10.052, 7.71, 10.684], [5.891, 5.716, 7.229], [1.317, 1.88, 8.528], [0.708, 3.971, 7.032], [5.681, 10.45, 9.546], [3.414, 2.969, 12.814], [0.189, 0.71, 8.687], [9.818, 6.382, 7.696], [6.768, 8.327, 12.977], [0.458, 9.828, 7.853], [9.933, 0.17, 5.561], [6.126, 1.293, 10.421], [9.016, 1.282, 6.278], [0.464, 0.571, 14.405], [6.062, 6.858, 6.054], [10.402, 0.177, 10.188], [9.345, 1.273, 7.898], [4.539, 5.926, 8.12], [3.462, 7.612, 9.912], [2.402, 7.455, 7.59], [9.916, 9.645, 12.46], [9.585, 5.311, 5.387], [9.556, 0.272, 15.183], [2.442, 1.386, 16.015], [4.741, 8.423, 7.641], [4.371, 8.724, 11.973], [0.15, 9.217, 11.154], [5.104, 2.772, 8.743], [5.951, 8.274, 11.644], [5.697, 9.625, 5.564], [1.774, 3.389, 8.097], [0.38, 5.393, 11.706], [5.662, 4.224, 6.629], [7.026, 2.885, 13.584], [3.788, 7.325, 8.397], [6.382, 9.191, 10.312], [4.468, 4.63, 23.277], [7.968, 9.883, 23.295], [6.218, 1.966, 22.18], [7.968, 0.851, 21.903], [0.756, 7.693, 18.013], [9.748, 0.93, 16.607], [6.219, 8.588, 23.664], [4.469, 3.377, 21.692], [7.972, 8.632, 21.71], [9.664, 7.471, 20.05], [6.027, 0.094, 16.232], [6.216, 5.778, 23.71], [6.214, 0.532, 23.716], [3.498, 8.331, 17.517], [6.205, 4.8, 19.607], [2.73, 1.309, 18.004], [2.604, 6.468, 18.19], [6.332, 6.434, 18.208], [6.599, 7.309, 20.051], [4.468, 0.85, 21.895], [9.768, 6.282, 18.264], [1.02, 3.754, 19.602], [4.467, 9.884, 23.292], [0.967, 0.851, 21.896], [0.968, 4.632, 23.282], [7.946, 3.74, 19.596], [4.47, 8.63, 21.708], [7.181, 9.079, 16.592], [7.966, 4.63, 23.28], [4.518, 2.58, 17.858], [2.718, 0.534, 23.713], [6.226, 2.243, 19.915], [8.006, 5.205, 17.873], [0.952, 5.122, 18.055], [2.719, 7.22, 22.189], [9.714, 3.338, 23.655], [9.752, 2.285, 20.144], [2.752, 2.258, 19.931], [4.501, 3.716, 19.548], [0.92, 8.79, 19.617], [9.721, 8.59, 23.666], [7.95, 8.82, 19.649], [9.702, 4.799, 19.771], [2.785, 9.73, 14.444], [7.968, 6.106, 21.897], [9.717, 1.969, 22.184], [6.106, 5.007, 13.122], [9.719, 7.221, 22.19], [2.72, 5.779, 23.71], [10.485, 3.654, 13.729], [4.293, 10.481, 18.291], [9.662, 9.956, 19.885], [2.798, 4.818, 19.659], [2.719, 3.339, 23.648], [0.963, 3.378, 21.698], [9.719, 0.534, 23.717], [2.718, 1.967, 22.178], [7.967, 3.378, 21.695], [8.196, 2.442, 18.115], [9.718, 5.779, 23.71], [0.969, 6.103, 21.896], [0.829, 2.47, 18.063], [0.968, 8.629, 21.708], [9.786, 1.003, 18.608], [0.968, 9.885, 23.291], [6.218, 7.221, 22.188], [6.217, 3.336, 23.649], [6.31, 1.483, 17.662], [6.482, 7.34, 15.98], [5.749, 8.599, 18.162], [4.469, 6.103, 21.891], [2.718, 8.591, 23.662], [9.818, 3.497, 16.236], [8.849, 9.334, 15.344], [10.154, 6.106, 16.039], [4.5, 5.723, 17.905], [5.922, 3.704, 13.551], [0.921, 6.245, 15.487], [7.011, 2.459, 15.911], [9.924, 1.624, 12.383], [1.305, 0.004, 18.642], [7.426, 2.141, 14.695], [2.484, 7.505, 19.998], [4.465, 9.136, 18.024], [2.126, 6.422, 16.066], [8.502, 7.239, 14.176], [8.258, 7.812, 17.926], [4.682, 3.217, 13.813], [7.672, 10.428, 18.337], [3.975, 7.881, 15.049]]}, "structure_after_r2SCAN": {"cell_angstrom": [10.5, 10.5, 29.0], "elements": "Si O O O O O Si Si Si O O Si O O O O Si O Si O O Si Si O O O Si O O Si O O Si Si O Si O Si O O Si Si Si O O O O O Si O O O O O O O O O Si O O O Si O Si O Si O O O Si O Hf Hf Hf O O O O O O O O O O O O Hf Hf Hf O O Hf Hf Hf O Hf Hf O Hf Hf O O O O O Hf O O O Hf Hf O Hf O O O Hf O Hf O O O O O O O O Hf O O O O O O Hf Hf Hf O Hf O O O O Sr O O O B B O Sr O B O B O Sr O O O Sr", "tags": "111000101110100101011000000101000111100011001001010100101011011010010101222211222112211111121122212121211122111121112212211112222212212122211122111111111111111111", "positions_angstrom": [[9.769, 6.256, 11.017], [9.266, 5.289, 9.808], [4.139, 10.254, 9.831], [1.648, 9.165, 5.661], [3.771, 7.743, 5.283], [7.476, 1.032, 5.924], [2.644, 1.019, 14.586], [8.667, 5.42, 8.337], [6.884, 5.485, 11.619], [9.054, 1.767, 14.282], [6.637, 4.127, 10.653], [5.131, 8.196, 6.07], [1.349, 6.517, 13.942], [7.151, 5.95, 8.218], [3.136, 3.356, 7.227], [6.14, 6.772, 11.003], [9.757, 3.975, 6.315], [8.439, 6.012, 11.974], [4.71, 3.02, 7.199], [4.314, 3.023, 11.263], [2.706, 2.008, 13.176], [0.182, 9.459, 6.277], [2.316, 7.725, 5.98], [6.136, 0.165, 7.946], [9.752, 8.157, 5.94], [8.655, 4.036, 7.504], [6.038, 0.501, 6.387], [1.92, 9.295, 11.104], [9.465, 2.635, 5.51], [1.257, 5.143, 13.087], [4.958, 1.707, 6.261], [1.26, 6.576, 5.56], [10.224, 6.617, 6.125], [3.469, 9.045, 10.74], [2.752, 4.591, 12.675], [5.605, 2.87, 10.294], [10.122, 7.824, 10.669], [5.891, 5.716, 7.229], [1.317, 1.88, 8.528], [0.708, 3.971, 7.032], [5.76, 10.519, 9.556], [3.654, 3.249, 12.752], [0.189, 0.71, 8.687], [9.818, 6.382, 7.696], [6.917, 8.461, 12.919], [0.458, 9.828, 7.853], [9.933, 0.17, 5.561], [6.245, 1.369, 10.383], [9.016, 1.282, 6.278], [0.977, 0.774, 14.45], [6.062, 6.858, 6.054], [10.476, 0.2, 10.203], [9.345, 1.273, 7.898], [4.539, 5.926, 8.12], [3.493, 7.641, 9.91], [2.402, 7.455, 7.59], [10.151, 9.699, 12.546], [9.585, 5.311, 5.387], [10.066, 0.836, 15.242], [2.956, 1.888, 15.909], [4.741, 8.423, 7.641], [4.51, 8.717, 11.94], [0.273, 9.288, 11.175], [5.104, 2.772, 8.743], [6.1, 8.333, 11.592], [5.697, 9.625, 5.564], [1.774, 3.389, 8.097], [0.575, 5.579, 11.645], [5.662, 4.224, 6.629], [7.212, 2.967, 13.515], [3.788, 7.325, 8.397], [6.501, 9.261, 10.27], [5.106, 5.456, 23.214], [8.606, 10.709, 23.233], [6.855, 2.792, 22.118], [8.606, 1.677, 21.84], [1.325, 8.495, 17.9], [10.277, 1.646, 16.573], [6.857, 9.414, 23.602], [5.106, 4.203, 21.63], [8.609, 9.458, 21.647], [10.298, 8.279, 19.972], [6.629, 0.916, 16.165], [6.853, 6.604, 23.647], [6.852, 1.358, 23.654], [3.976, 9.084, 17.285], [6.719, 5.584, 19.466], [3.313, 2.082, 17.879], [3.159, 7.219, 18.051], [6.889, 7.202, 18.125], [7.18, 8.141, 19.975], [5.106, 1.676, 21.832], [10.343, 7.075, 18.173], [1.632, 4.556, 19.527], [5.105, 10.711, 23.23], [1.605, 1.677, 21.833], [1.605, 5.458, 23.22], [8.534, 4.573, 19.541], [5.108, 9.456, 21.646], [7.65, 9.813, 16.602], [8.604, 5.456, 23.218], [5.144, 3.275, 17.779], [3.355, 1.36, 23.65], [6.853, 3.048, 19.859], [8.585, 5.959, 17.803], [1.524, 5.918, 17.993], [3.357, 8.046, 22.127], [10.352, 4.164, 23.593], [10.428, 3.114, 20.073], [3.366, 3.036, 19.86], [5.097, 4.364, 19.527], [1.54, 9.559, 19.537], [10.358, 9.417, 23.603], [8.611, 9.612, 19.615], [10.295, 5.614, 19.695], [3.463, 10.211, 14.364], [8.606, 6.932, 21.834], [10.355, 2.795, 22.122], [6.254, 5.086, 13.058], [10.357, 8.047, 22.128], [3.357, 6.605, 23.648], [10.878, 3.995, 13.756], [4.719, 11.157, 18.24], [10.286, 10.772, 19.802], [3.475, 5.58, 19.461], [3.357, 4.165, 23.585], [1.601, 4.204, 21.636], [10.356, 1.36, 23.654], [3.356, 2.794, 22.116], [8.605, 4.205, 21.633], [8.828, 3.222, 18.102], [10.355, 6.605, 23.648], [1.607, 6.929, 21.834], [1.464, 3.267, 17.962], [1.606, 9.455, 21.646], [10.486, 1.815, 18.57], [1.605, 10.711, 23.229], [6.856, 8.047, 22.126], [6.854, 4.162, 23.587], [6.994, 2.285, 17.593], [7.055, 8.061, 15.918], [6.168, 9.29, 18.048], [5.107, 6.93, 21.829], [3.356, 9.417, 23.6], [10.167, 4.234, 16.181], [9.318, 9.936, 15.427], [10.654, 6.813, 15.942], [5.066, 6.654, 17.574], [6.123, 3.794, 13.521], [1.408, 6.836, 15.35], [7.784, 3.19, 15.801], [10.684, 1.838, 12.417], [1.914, 0.802, 18.59], [7.963, 2.598, 14.61], [3.106, 8.287, 19.861], [4.911, 9.858, 17.892], [2.616, 7.07, 15.887], [8.978, 7.97, 14.043], [8.776, 8.566, 17.892], [4.88, 3.334, 13.81], [8.132, 11.161, 18.323], [4.627, 8.273, 14.904]]}, "run_times": ["melt and quench of 2 cells with the learned potential PET-MAD, 64 runs (162 atoms): 2,868 to 6,389 s each on 4 vCPUs (AMD EPYC).", "r²SCAN relaxation, 128 runs (162 atoms): 114 to 1,656 s each on 16 vCPUs (AMD EPYC, Intel Xeon).", "HSE06 single point, 4 runs (162 atoms): 556 to 766 s each on 16 vCPUs (AMD EPYC, Intel Xeon)."]}